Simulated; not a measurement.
{"series": "Core levels after a step on hydroxylated MgO(111), with 13.1 bridging OH per nm²: MCl₄ binds at O–H and loses Cl as HCl", "what_changes": "the central atom M", "about": "These values are gathered from the members' own records, and the series may have further members that aren't given here. A pair of members is compared in the methods that have both. The methods disagree on it if two put it in opposite orders, each by more than any stated margin, and it's otherwise too close to tell if one is within that margin. Signs are counted likewise. A percentage is null where the mean size is within the margin. Agreement between methods doesn't show that they're right.", "quantities": [{"quantity": "Cl 2p3/2 binding energy from the clean face's vacuum level, in eV", "methods_and_checks": ["Plane-wave PAW DFT in VASP 6.6.1, as the difference of total energies with and without a core hole, corrected on a surface for the hole's periodic images. Each functional takes the same structure, which r²SCAN+rVV10 in our DFT code relaxed, mostly from a learned potential's proposal. Each element's binding energies are tied to one measured line, so the functionals' agreement on their size shows little, and it's their changes between members that test them. The runs have a frozen core, and on our test molecules r²SCAN's 2p shifts of Al, Si, P and S were on average 6 to 7% larger than all-electron PySCF's, by up to 0.6 eV, and some metals' were off by as large a share or more. A small shift whose initial- and final-state parts nearly cancel can be off by a larger one. A member with unlike atoms of an element gives the sort that its note names. Unless the quantity names an element, that atom can be of another element from one member to the next, as the one that binds comes first. Outside metals each face has its own zero, its vacuum level, so a change of binding energy between faces includes that of their potentials, and spectra wouldn't show it as it stands. Members can differ in their site and coverage, and their own records have the known errors."], "members": [{"member": "Hf", "note": "2p3/2 of Cl in Cl3Hf, bonded to Hf; its sort is unchecked against measurements", "r²SCAN": 201.33, "HSE06": 201.29, "PBEsol": 201.38}, {"member": "Ti", "note": "2p3/2 of Cl in Cl3Ti, bonded to Ti; the mean of 1 at 200.54 and 2 at 201.06 in r²SCAN; its sort is unchecked against measurements", "r²SCAN": 200.89, "HSE06": 200.88, "PBEsol": 200.95}], "agreement": {"margin": 0.1, "all methods": {"on_each_member's_sign": {"agree": 2, "disagree": 0}, "on_each_pair's_order": {"agree": 1, "disagree": 0}}, "HSE06 against r²SCAN": {"on_each_member's_sign": {"agree": 2, "disagree": 0}, "on_each_pair's_order": {"agree": 1, "disagree": 0}, "mean_difference": -0.025, "mean_absolute_difference_as_percent_of_the_mean_size": 0.0, "mean_absolute_difference_in_changes_between_members_as_percent_of_their_mean_size": 6.8}, "PBEsol against r²SCAN": {"on_each_member's_sign": {"agree": 2, "disagree": 0}, "on_each_pair's_order": {"agree": 1, "disagree": 0}, "mean_difference": 0.055, "mean_absolute_difference_as_percent_of_the_mean_size": 0.0, "mean_absolute_difference_in_changes_between_members_as_percent_of_their_mean_size": 2.3}}}, {"quantity": "shift from the substrate's own line, of a surface atom that the species has changed, in eV", "methods_and_checks": ["Plane-wave PAW DFT in VASP 6.6.1, as the difference of total energies with and without a core hole, corrected on a surface for the hole's periodic images. Each functional takes the same structure, which r²SCAN+rVV10 in our DFT code relaxed, mostly from a learned potential's proposal. Each element's binding energies are tied to one measured line, so the functionals' agreement on their size shows little, and it's their changes between members that test them. The runs have a frozen core, and on our test molecules r²SCAN's 2p shifts of Al, Si, P and S were on average 6 to 7% larger than all-electron PySCF's, by up to 0.6 eV, and some metals' were off by as large a share or more. A small shift whose initial- and final-state parts nearly cancel can be off by a larger one. A member with unlike atoms of an element gives the sort that its note names. Unless the quantity names an element, that atom can be of another element from one member to the next, as the one that binds comes first. Outside metals each face has its own zero, its vacuum level, so a change of binding energy between faces includes that of their potentials, and spectra wouldn't show it as it stands. Members can differ in their site and coverage, and their own records have the known errors."], "members": [{"member": "Hf", "note": "1s of surface O bonded to 3 Mg, and to Hf of the species; its sort is unchecked against measurements", "r²SCAN": 0.34, "HSE06": 0.37, "PBEsol": 0.33}, {"member": "Ti", "note": "1s of surface O bonded to 3 Mg, and to Ti of the species; its sort is unchecked against measurements", "r²SCAN": 0.66, "HSE06": 0.73, "PBEsol": 0.64}], "agreement": {"margin": 0.1, "all methods": {"on_each_member's_sign": {"agree": 2, "disagree": 0}, "on_each_pair's_order": {"agree": 1, "disagree": 0}}, "HSE06 against r²SCAN": {"on_each_member's_sign": {"agree": 2, "disagree": 0}, "on_each_pair's_order": {"agree": 1, "disagree": 0}, "mean_difference": 0.05, "mean_absolute_difference_as_percent_of_the_mean_size": 10.0, "mean_absolute_difference_in_changes_between_members_as_percent_of_their_mean_size": 12.5}, "PBEsol against r²SCAN": {"on_each_member's_sign": {"agree": 2, "disagree": 0}, "on_each_pair's_order": {"agree": 1, "disagree": 0}, "mean_difference": -0.015, "mean_absolute_difference_as_percent_of_the_mean_size": 3.0, "mean_absolute_difference_in_changes_between_members_as_percent_of_their_mean_size": 3.1}}}]}